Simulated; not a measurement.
{"formula": "Ti4GeSe8", "space_group": "R-3m", "property": "magnetocrystalline anisotropy and orbital moments", "method": {"name": "r²SCAN with spin–orbit coupling, in the projected form, by second variation, summed by tetrahedra, without the spins' canting", "program": "dft", "known_error": "On 20 ferromagnetic metals in our tests, given their measured structures and orders, it had the measured easy direction for 16 and the anisotropy constant within a factor of two for 10, but another order can reverse its sign. r²SCAN has no unique form for spins that can tilt. On 60 random magnets with small cells, in the DFT code but with smearing, older PAW data and coarser k-meshes, the spin–orbit part in its multicollinear form, which we trust less, differed from the projected form's by a median of 21%, and had the other sign for 6."}, "notes": ["The anisotropy is for 0 K, and includes the dipolar energy. We haven't tested the orbital moments against measurements.", "An element's sites are numbered as they come in the structure.", "The remaining notes are on the crystal's structure and ground state.", "Without a U, r²SCAN can turn an insulating sulfide or selenide with moments into a metal, as r²SCAN did GaV₄S₈ in our tests, though most such metals had no gap in HSE06 either.", "r²SCAN can give a metal moments that are too large, or that the real one lacks, and can choose the wrong order."], "caution": "The crystal's structure or ground state is in some doubt; see the notes after the results.", "values": {"anisotropy_constant_MJ_per_m3": -0.12, "anisotropy_energy_meV_per_magnetic_atom": -0.053, "easy_plane_at_right_angles_to": "c", "direction_is_clear_of_the_k_point_error": true, "spin_magnetisation_T": 0.07, "orbital_moments_μB": {"spins along c": {"Ti1": -0.009, "Ti2": -0.005, "Se1": 0.003, "Se2": 0.003}, "spins along a": {"Ti1": -0.016, "Ti2": -0.005, "Se1": 0.002, "Se2": 0.002}}}, "structure": {"cell": {"a": 7.207, "c": 19.749}, "sites": [["Ti", "3a", 0, 0, 0], ["Ti", "9e", 0.5, 0, 0], ["Ge", "3b", 0, 0, 0.5], ["Se", "6c", 0, 0, 0.2576], ["Se", "18h", 0.1663, 0.8337, 0.078]], "relaxed_in": "r²SCAN", "starting_structure": "a calculated one from the Alexandria database"}, "ground_state": {"method": "r²SCAN", "program": "dft", "energy_above_hull_meV_per_atom": 73, "magnetic_order": "ferromagnetic", "kind_of_order_is_decided_in_this_method": false}, "notes_on_the_results": {"notes": ["Spin–orbit coupling is added to the collinear state by second variation. In r²SCAN the spin moments within atomic spheres are Ti1 0.62, Ti2 0.34, Se1 −0.04 μB.", "The spins lie in the plane at right angles to c. Along c they cost 0.053 meV per magnetic atom more, so K = −0.115 MJ/m³, to within about 0.016 from the k-points and how they are summed.", "In meV per magnetic atom, the energy along a less that along c is made of −0.0376 from spin–orbit coupling in second variation with smearing, −0.0146 from removing the smearing and −0.0011 from the dipolar fields between the atoms (without a sample's shape). Half the change in each element's spin–orbit energy is Ti −0.0010, Ge −0.0002, Se −0.0376. That splits what two elements cause together equally between them, and would add up to the first part if second order were exact.", "Orbital moments are means over a site's atoms, projected on orthogonalised (Löwdin) atomic orbitals, in second variation, and positive where parallel to the atom's spin.", "The anisotropy field 2|K|/M would be 3.97 T, but no field, magnetic hardness or energy product is given as a value where μ₀M is under 0.2 T.", "The dipolar part is summed over the spin density of the run without spin–orbit coupling. It leaves out each atom's field on itself, taking an atom to be all the points that lie nearest to it.", "In its projected form, r²SCAN sees the spin density only along the direction that is being tested, so a tilt of the spins away from that direction has no exchange field. Symmetry lets the spins cant when they lie along some of these directions. The projected form leaves out the energy of that canting, which can exceed the whole anisotropy, and reverse its sign.", "The finest k-mesh has 1,000 points. The directions' energies are summed on it by tetrahedra, which have no smearing but converge more slowly with the k-mesh. The density, the spin and orbital moments and the elements' shares have a Gaussian smearing of 0.1 eV. The PAW data and the cutoff, of 495 eV, are the defaults of the DFT code.", "The remaining notes are on the crystal's structure and ground state.", "The magnetic order is undecided, since the lowest states are too close to rank with confidence."]}, "run_times": {"this_property": ["r²SCAN single point (13 atoms, 5×5×5 k-mesh, spin-polarised): 52 s on 4 vCPUs (Intel Xeon).", "NumPy and SciPy, dipolar sum over the spin density: 18 s on 4 vCPUs (Intel Xeon).", "r²SCAN single point with force-theorem magnetic anisotropy, continued from the converged state (13 atoms, 5×5×5 k-mesh, 10×10×10 k-mesh for the non-self-consistent bands, spin-polarised): 5.5 min on 4 vCPUs (Intel Xeon).", "Together these used 27 vCPU-minutes."]}}